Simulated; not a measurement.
{"material": "amorphous SiO₂/largely crystalline HfO₂ with an oxide layer of 50% Ga and 50% Ta", "family": "dipole layers between amorphous silica and largely crystalline hafnia", "design": {"dopant": "Ta", "codopant": "Ga", "share": 50}, "added_cations_1e14_per_cm2": {"Ga": 3.63, "Ta": 3.63}, "method": "Learned potentials made this structure. NEP89 quenched the two films, and PET-MAD relaxed them, and then, with every mass set to 25 u, melted the middle of the stack at 5000 K, held it at 3200 K for 4.5 ps, cooled it to 1400 K in 9 ps and then to 100 K, and relaxed it. r²SCAN at 500 eV (PAW, Γ point, dipole correction) then relaxed it for up to 12 steps, towards 0.12 eV/Å. Atoms tagged 0 stayed where the potentials put them, and those tagged 2 moved as one body. The undoped stacks' and crystalline oxides' values were calculated beforehand in the DFT code, with the same PAW files. A threshold shift is the vacuum step of a blank, which is the same stack with a layer of HfO₂, less this stack's.", "check_against_measurements": "This method missed its check: for six elements, differences between mean shifts were 0.32 V off, where 0.25 was allowed and predicting no change gives 0.44. That supports a large change's direction, and not its size. The other quantities are unchecked. No measured shift was compared for Ga.", "limits": "There is no silicon channel, gate metal or fixed charge, and the layer was put at the interface by hand. The potentials have no explicit long-range electrostatics. PET-MAD's energies favour large dipoles more than r²SCAN's do, so it probably exaggerates differences between layers. The slab's free faces can set its gap. The melt's height is fixed by an assumed volume for each oxide, which the added thickness mostly repeats.", "note": "This is one small glass. Its step scatters from glass to glass by 0.6 to 1.2 V, depending on the layer, so only the mean of many is a prediction. A state's shares are as the DFT code divides it among the atoms, and another division would give other shares.", "zero_of_the_shifts": "The blank only adds HfO₂ to HfO₂, which should shift nothing, yet its vacuum step lies 0.26 ± 0.05 V from that of the stack with no layer, for an unknown cause. So the zero of these shifts is unsure by about that much, and those from the blank were mostly more negative than the measured ones.", "threshold_shift_of_all_cells_V": {"mean": 0.022, "standard_error": 0.058, "cells": 127, "mean_from_the_stack_with_no_layer": 0.29}, "r2SCAN": {"vacuum_step_hafnia_less_silica_eV": -1.467, "slab_gap_eV": 3.944, "highest_filled_state_shares": {"O": 0.95, "Si": 0.0, "Hf": 0.05, "Ta": 0.0, "Ga": 0.0}, "lowest_empty_state_shares": {"O": 0.36, "Si": 0.01, "Hf": 0.03, "Ta": 0.57, "Ga": 0.03}, "threshold_shift_V": -0.026, "largest_force_left_eV_per_angstrom": 0.319, "dopants": {"Ga": {"effective_coordination_number": 3.83, "oxygen_bond_angstrom": 1.839, "share_of_its_oxygens_on_Si": 0.38, "share_of_its_oxygens_on_Hf": 0.38}, "Ta": {"effective_coordination_number": 4.71, "oxygen_bond_angstrom": 1.903, "share_of_its_oxygens_on_Si": 0.28, "share_of_its_oxygens_on_Hf": 0.5}}, "Si_O_Si_bridges": 40, "oxygens_on_one_Si": 16, "O_O_bonds": 0}, "HSE06_on_that_structure": {"vacuum_step_hafnia_less_silica_eV": -1.597, "slab_gap_eV": 5.097}, "structure_from_the_learned_potentials": {"cell_angstrom": [10.5, 10.5, 29.0], "elements": "O Si Si O O Si Si O O Si O O Si O O O O O Si O O O O O O O O O Si O O Si O O O Si Si O O O Si O O O Si O O Si O O Si Si Si O Si O O O O Si O O Si Si Si O Si Si O O O O Hf Hf O Hf Hf O O O Hf Hf O O O O O O O O O O Hf O O O Hf Hf Hf O O O O O O Hf O Hf O O O O O O O O O Hf Hf Hf O O O Hf O O O Hf O O Hf Hf Hf O O Hf O O Hf O O Hf O Hf O Ta Ta O O O O Ta O O O O Ga O Ga O O O Ga Ta O O O Ga", "tags": "100010111110100100110000101010101110111100001000010111000110101000100110121112112212122212122221121221112221121211222221211111121211212222111122111111111111111111111111", "positions_angstrom": [[10.071, 0.073, 9.834], [2.773, 7.508, 5.996], [5.548, 6.995, 6.8], [3.584, 1.217, 7.741], [3.296, 10.322, 12.788], [3.217, 6.475, 8.506], [10.436, 4.969, 10.479], [3.101, 3.474, 12.527], [3.805, 0.072, 10.133], [4.352, 10.102, 11.579], [8.155, 2.445, 9.303], [2.497, 7.604, 7.595], [6.286, 4.949, 15.517], [8.548, 8.969, 5.838], [0.393, 4.509, 6.574], [2.798, 9.91, 20.183], [6.854, 7.806, 7.312], [10.115, 5.268, 8.937], [3.783, 1.462, 9.342], [4.79, 8.28, 14.777], [9.142, 8.653, 8.408], [6.147, 5.694, 6.038], [2.276, 0.732, 5.608], [8.913, 0.657, 7.375], [1.444, 4.53, 10.779], [10.33, 0.14, 5.23], [2.617, 2.349, 10.055], [8.212, 4.478, 7.282], [10.224, 7.9, 11.18], [4.796, 1.503, 5.458], [9.363, 3.909, 11.041], [2.027, 4.667, 6.528], [3.035, 6.847, 10.057], [8.763, 8.57, 10.988], [5.194, 2.216, 9.697], [0.05, 9.358, 8.828], [5.405, 3.822, 9.49], [3.368, 0.467, 15.778], [5.702, 0.313, 12.112], [8.162, 1.854, 17.678], [6.69, 4.342, 6.739], [7.545, 0.778, 5.114], [4.416, 7.71, 5.843], [2.776, 3.269, 6.118], [8.7, 10.163, 10.659], [5.593, 3.934, 7.881], [2.401, 5.958, 5.56], [9.656, 5.201, 7.39], [9.346, 6.672, 6.779], [8.642, 0.361, 12.113], [8.824, 0.057, 5.843], [2.82, 3.699, 10.951], [3.733, 7.273, 11.44], [0.697, 8.32, 9.92], [1.202, 10.078, 5.936], [2.55, 5.073, 8.016], [4.798, 6.534, 8.16], [10.128, 6.316, 11.279], [4.086, 4.45, 10.187], [6.364, 1.635, 5.871], [6.758, 4.421, 10.152], [6.475, 1.238, 7.454], [7.906, 3.371, 10.63], [3.366, 1.736, 6.225], [7.773, 1.135, 8.437], [0.888, 9.844, 7.526], [2.454, 8.368, 16.859], [8.456, 7.984, 7.104], [6.737, 3.186, 5.626], [2.582, 7.666, 12.553], [7.494, 0.034, 9.622], [1.851, 8.677, 5.342], [4.586, 3.199, 19.659], [4.544, 2.1, 23.46], [4.503, 4.908, 18.405], [8.115, 2.947, 19.775], [9.768, 5.662, 18.694], [2.793, 0.952, 23.884], [10.388, 7.944, 15.267], [6.45, 3.63, 16.371], [2.791, 10.018, 22.357], [6.296, 10.016, 22.355], [2.84, 2.192, 19.18], [4.544, 3.353, 21.878], [0.141, 5.68, 13.925], [6.296, 8.644, 23.825], [9.794, 8.642, 23.836], [8.055, 8.605, 21.873], [4.76, 2.139, 17.62], [2.792, 6.204, 23.885], [6.281, 9.712, 20.241], [4.544, 0.629, 22.069], [9.791, 4.763, 22.361], [8.043, 5.881, 22.065], [6.295, 0.951, 23.883], [9.794, 9.552, 20.185], [5.868, 8.433, 16.55], [4.543, 7.351, 23.457], [2.608, 5.754, 18.715], [1.036, 8.605, 21.873], [8.046, 3.355, 21.876], [6.681, 1.369, 14.979], [8.04, 4.454, 18.363], [6.221, 4.664, 20.277], [1.043, 0.632, 22.068], [2.79, 4.764, 22.363], [4.542, 5.878, 22.07], [1.0, 2.972, 19.689], [0.689, 6.927, 19.316], [6.295, 3.393, 23.831], [9.807, 1.942, 19.86], [8.046, 0.632, 22.065], [3.218, 7.35, 19.741], [8.174, 6.773, 19.455], [1.043, 3.354, 21.881], [2.79, 8.644, 23.825], [6.294, 6.203, 23.884], [8.046, 2.099, 23.458], [6.294, 4.765, 22.36], [6.468, 5.719, 18.615], [4.545, 8.603, 21.873], [6.252, 6.271, 16.516], [0.856, 1.858, 17.644], [7.127, 1.177, 13.016], [9.581, 0.338, 15.694], [2.706, 3.293, 15.684], [9.798, 4.456, 20.283], [8.045, 7.351, 23.456], [6.298, 2.136, 19.694], [9.789, 3.391, 23.835], [2.809, 1.878, 16.976], [1.104, 8.81, 19.711], [1.04, 7.352, 23.457], [0.981, 4.491, 18.314], [9.79, 6.199, 23.885], [9.794, 10.013, 22.358], [9.794, 0.948, 23.886], [1.041, 5.88, 22.069], [4.457, 8.864, 19.658], [6.016, 7.78, 18.597], [8.736, 8.874, 17.82], [7.969, 8.732, 19.702], [2.794, 3.394, 23.836], [1.043, 2.098, 23.463], [2.747, 4.451, 20.302], [9.402, 4.971, 15.123], [9.15, 9.083, 16.034], [6.248, 10.286, 17.151], [9.723, 3.219, 15.512], [2.395, 6.772, 17.0], [9.522, 5.907, 16.67], [1.217, 7.327, 13.934], [7.508, 8.666, 15.308], [4.948, 4.984, 14.614], [0.195, 8.316, 12.679], [7.296, 2.792, 12.011], [3.538, 9.785, 14.456], [4.634, 6.198, 12.232], [4.333, 6.662, 13.952], [4.691, 8.557, 11.288], [2.623, 5.949, 14.349], [1.349, 9.174, 17.718], [9.795, 1.829, 16.753], [6.449, 1.666, 16.828], [3.944, 8.83, 17.445], [2.257, 8.593, 15.193], [7.613, 5.153, 14.561], [3.159, 4.15, 14.195]]}, "structure_after_r2SCAN": {"cell_angstrom": [10.5, 10.5, 29.0], "elements": "O Si Si O O Si Si O O Si O O Si O O O O O Si O O O O O O O O O Si O O Si O O O Si Si O O O Si O O O Si O O Si O O Si Si Si O Si O O O O Si O O Si Si Si O Si Si O O O O Hf Hf O Hf Hf O O O Hf Hf O O O O O O O O O O Hf O O O Hf Hf Hf O O O O O O Hf O Hf O O O O O O O O O Hf Hf Hf O O O Hf O O O Hf O O Hf Hf Hf O O Hf O O Hf O O Hf O Hf O Ta Ta O O O O Ta O O O O Ga O Ga O O O Ga Ta O O O Ga", "tags": "100010111110100100110000101010101110111100001000010111000110101000100110121112112212122212122221121221112221121211222221211111121211212222111122111111111111111111111111", "positions_angstrom": [[10.098, 0.083, 9.823], [2.773, 7.508, 5.996], [5.548, 6.995, 6.8], [3.584, 1.217, 7.741], [3.329, 10.124, 12.717], [3.217, 6.475, 8.506], [10.415, 4.942, 10.474], [3.152, 3.274, 12.393], [3.843, 0.031, 10.105], [4.406, 10.005, 11.522], [8.148, 2.45, 9.297], [2.497, 7.604, 7.595], [6.438, 4.59, 15.354], [8.548, 8.969, 5.838], [0.393, 4.509, 6.574], [2.97, 9.352, 20.004], [6.854, 7.806, 7.312], [10.115, 5.268, 8.937], [3.789, 1.426, 9.329], [4.873, 7.918, 14.668], [9.142, 8.653, 8.408], [6.147, 5.694, 6.038], [2.276, 0.732, 5.608], [8.913, 0.657, 7.375], [1.417, 4.478, 10.785], [10.33, 0.14, 5.23], [2.57, 2.295, 9.958], [8.212, 4.478, 7.282], [10.284, 7.887, 11.182], [4.796, 1.503, 5.458], [9.326, 3.904, 11.052], [2.027, 4.667, 6.528], [3.044, 6.817, 10.058], [8.842, 8.606, 11.053], [5.185, 2.196, 9.701], [0.05, 9.358, 8.828], [5.385, 3.802, 9.48], [3.483, 0.005, 15.656], [5.73, 0.238, 12.096], [8.397, 1.406, 17.448], [6.69, 4.342, 6.739], [7.545, 0.778, 5.114], [4.416, 7.71, 5.843], [2.776, 3.269, 6.118], [8.745, 10.184, 10.671], [5.593, 3.934, 7.881], [2.401, 5.958, 5.56], [9.656, 5.201, 7.39], [9.346, 6.672, 6.779], [8.7, 0.405, 12.115], [8.824, 0.057, 5.843], [2.788, 3.623, 10.869], [3.875, 7.172, 11.387], [0.718, 8.32, 9.904], [1.202, 10.078, 5.936], [2.55, 5.073, 8.016], [4.798, 6.534, 8.16], [10.107, 6.306, 11.238], [4.032, 4.41, 10.116], [6.364, 1.635, 5.871], [6.727, 4.402, 10.161], [6.475, 1.238, 7.454], [7.873, 3.353, 10.635], [3.366, 1.736, 6.225], [7.773, 1.135, 8.437], [0.888, 9.844, 7.526], [2.597, 7.906, 16.723], [8.456, 7.984, 7.104], [6.737, 3.186, 5.626], [2.765, 7.471, 12.563], [7.526, 0.038, 9.637], [1.851, 8.677, 5.342], [4.673, 2.722, 19.39], [4.707, 1.458, 23.249], [4.608, 4.478, 18.24], [8.321, 2.369, 19.557], [9.942, 5.067, 18.47], [2.956, 0.31, 23.673], [10.433, 7.406, 15.156], [6.539, 3.516, 16.533], [2.954, 9.375, 22.146], [6.46, 9.374, 22.144], [2.968, 1.596, 18.999], [4.707, 2.711, 21.667], [0.297, 5.289, 13.668], [6.459, 8.001, 23.614], [9.957, 8.0, 23.625], [8.218, 7.963, 21.663], [4.767, 1.89, 17.355], [2.955, 5.562, 23.674], [6.44, 9.143, 20.042], [4.707, -0.014, 21.858], [9.954, 4.12, 22.15], [8.206, 5.239, 21.854], [6.458, 0.309, 23.672], [9.936, 8.913, 19.977], [6.008, 8.056, 16.393], [4.706, 6.708, 23.246], [2.708, 5.252, 18.528], [1.199, 7.962, 21.663], [8.209, 2.713, 21.666], [6.807, 1.305, 14.991], [8.302, 3.864, 18.213], [6.395, 4.047, 20.015], [1.206, -0.01, 21.857], [2.953, 4.122, 22.152], [4.705, 5.236, 21.86], [1.141, 2.388, 19.484], [0.82, 6.362, 19.097], [6.458, 2.75, 23.62], [9.974, 1.33, 19.701], [8.209, -0.011, 21.854], [3.26, 6.841, 19.591], [8.33, 6.197, 19.141], [1.206, 2.711, 21.67], [2.952, 8.002, 23.614], [6.457, 5.561, 23.673], [8.209, 1.456, 23.248], [6.457, 4.123, 22.149], [6.638, 5.08, 18.269], [4.708, 7.961, 21.663], [6.475, 5.988, 16.221], [0.942, 1.386, 17.423], [7.139, 1.124, 13.005], [9.77, -0.137, 15.423], [2.733, 2.886, 15.499], [9.995, 3.851, 20.079], [8.208, 6.708, 23.245], [6.464, 1.625, 19.094], [9.952, 2.748, 23.624], [2.872, 1.437, 16.76], [1.282, 8.226, 19.541], [1.203, 6.71, 23.247], [1.162, 3.933, 18.102], [9.954, 5.557, 23.675], [9.957, 9.37, 22.148], [9.956, 0.305, 23.675], [1.204, 5.237, 21.859], [4.61, 8.274, 19.483], [6.13, 7.202, 18.409], [8.696, 8.452, 17.558], [8.107, 8.123, 19.486], [2.956, 2.751, 23.625], [1.206, 1.456, 23.252], [2.909, 3.87, 20.082], [9.581, 4.471, 14.842], [9.217, 8.659, 15.796], [6.304, 9.953, 17.004], [9.918, 2.704, 15.127], [2.566, 6.306, 16.831], [9.679, 5.289, 16.443], [1.308, 6.968, 13.812], [7.563, 8.386, 15.049], [5.087, 4.589, 14.453], [0.37, 8.176, 12.668], [7.259, 2.747, 12.001], [3.587, 9.358, 14.292], [4.828, 6.068, 12.072], [4.473, 6.302, 13.815], [4.795, 8.476, 11.2], [2.763, 5.613, 14.198], [1.471, 8.67, 17.58], [9.941, 1.378, 16.432], [6.542, 1.311, 16.879], [4.08, 8.366, 17.314], [2.313, 8.19, 15.094], [7.751, 4.577, 14.37], [3.247, 3.814, 14.096]]}, "run_times": ["melt and quench of 2 cells with the learned potential PET-MAD, 64 runs (168 atoms): 1,980 to 5,431 s each on 4 vCPUs (AMD EPYC, Intel Xeon).", "r²SCAN relaxation, 128 runs (168 atoms): 87 to 1,129 s each on 16 vCPUs (AMD EPYC, Intel Xeon).", "HSE06 single point, 4 runs (168 atoms): 411 to 964 s each on 16 vCPUs (AMD EPYC, Intel Xeon)."]}